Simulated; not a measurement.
{"formula": "Ti3Mn2Ir", "space_group": "P4/mmm", "property": "plasma frequency and Fermi velocity", "method": {"name": "r²SCAN", "program": "The DFT code and BoltzTraP2 26.3.1", "known_error": "In our tests on 28 metals, its plasma frequencies missed the measured ones by 13% in the median and were mostly too high, most of all in the magnets Fe and FeSn, at 1.7 and 2.6 times the measured."}, "notes": ["BoltzTraP2 interpolated the bands from 544 irreducible k-points. The sums over the Fermi surface are at 300 K, without spin–orbit coupling. The plasma frequency is Drude's, unscreened. All electrons are taken to have one mean free path λ, which isn't calculated. Correlations that make electrons heavier are left out.", "These are the figures of the magnetic order that is given, and can change much with that order.", "The remaining notes are on the crystal's structure and ground state.", "r²SCAN can give a metal moments that are too large, or that the real one lacks, and can choose the wrong order."], "structure": {"cell": {"a": 3.008, "c": 9.093}, "sites": [["Ti", "1a", 0, 0, 0], ["Ti", "2g", 0, 0, 0.3208], ["Mn", "2h", 0.5, 0.5, 0.1653], ["Ir", "1d", 0.5, 0.5, 0.5]], "relaxed_in": "r²SCAN", "starting_structure": "a calculated one from the Alexandria database"}, "values": {"plasma_frequency_eV": 4.03, "rms_fermi_velocity_1e5_m_per_s": 4.45, "resistivity_times_mean_free_path_1e-16_ohm_m2": 14.8, "lowest_plasma_frequency_eV": 3.36, "highest_plasma_frequency_eV": 4.33, "resistivity_times_mean_free_path_along_best_axis_1e-16_ohm_m2": 12.5, "resistivity_times_mean_free_path_along_worst_axis_1e-16_ohm_m2": 23.2, "spin_polarisation_of_current_percent": -22}, "ground_state": {"method": "r²SCAN", "program": "dft", "energy_above_hull_meV_per_atom": 25, "magnetic_order": "ferrimagnetic"}, "notes_on_the_results": {"notes": ["The plasma frequency is 4.33 eV in the ab plane and 3.36 along c, with a root mean square of 4.03.", "The resistivity times λ is 12.5 × 10⁻¹⁶ Ω m² in the ab plane and 23.2 along c, with a harmonic mean of 14.8.", "The mean plasma frequency is 2.52 eV for the majority spin and 3.15 eV for the minority spin, which add in squares. In these sums the two spins have 0.08 and 0.35 states per eV and atom, with root-mean-square velocities of 6.46 and 3.85 × 10⁵ m/s. With one relaxation time, the current's spin polarisation is 22%, in favour of the minority spin."]}, "run_times": {"this_property": ["r²SCAN single point with band energies (6 atoms, 1,024 k-points, bands at 98 k-points, spin-polarised): 30 s on 4 vCPUs (AMD EPYC).", "r²SCAN single point with band energies, 4 runs (6 atoms, 1,024 k-points, spin-polarised): from 12 s (bands at 234 k-points) to 17 s (bands at 544 k-points) on 16 vCPUs (AMD EPYC), summing to 59 s.", "BoltzTraP2, band interpolation and Boltzmann transport, 3 runs (6 atoms, 12 bands): from 8 s (234 irreducible k-points) to 9 s (98 irreducible k-points) on 4 vCPUs (AMD EPYC), summing to 25 s.", "Together these used 19 vCPU-minutes."]}}